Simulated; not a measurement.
{"formula": "SF6", "space_group": "C2/m", "property": "band gap under pressure", "method": {"name": "r²SCAN+rVV10, from cells of slightly less and more volume with the shape and atoms relaxed, at 0 K", "program": "dft", "known_error": "In our tests of r²SCAN on nine mostly stiff crystals without moments, the gap's dE/d ln V was on average 1.0 eV from the measured one and its dE/dP 7 meV per GPa, though a soft crystal's error per GPa can be many times that."}, "notes": ["Its molecules, chains or layers are only weakly bound to one another, so the modulus, and any slope per GPa, is rough.", "The remaining notes are on the crystal's structure and ground state.", "In a crystal of molecules, the gap in r²SCAN+rVV10 was typically 35 to 45% narrower than by G₀W₀ in our tests."], "caution": "Some of these results are doubtful; see the notes after them.", "values": {"gap_slope_with_pressure_meV_per_GPa": 5.3, "gap_slope_with_log_volume_eV": -0.07, "least_direct_gap_slope_with_log_volume_eV": -0.19, "hydrostatic_bulk_modulus_GPa": 12.7}, "measured": ["Measured on SF6 (phase not stated): bulk modulus 2.62 GPa."], "structure": {"cell": {"a": 13.444, "b": 7.991, "c": 4.643, "beta": 95.78}, "sites": [["S", "2a", 0, 0, 0], ["S", "4i", 0.3319, 0, 0.4199], ["F", "4i", 0.0705, 0, 0.2918], ["F", "4i", 0.2533, 0, 0.6493], ["F", "4i", 0.4104, 0, 0.1905], ["F", "8j", 0.0667, 0.1393, 0.8761], ["F", "8j", 0.1062, 0.3607, 0.402], ["F", "8j", 0.23, 0.3607, 0.7584]], "relaxed_in": "r²SCAN+rVV10", "starting_structure": "a measured one from the Crystallography Open Database"}, "ground_state": {"method": "r²SCAN+rVV10", "program": "dft", "energy_above_hull_meV_per_atom": 0, "band_gap_eV": 7.4, "magnetic_order": "none"}, "notes_on_the_results": {"notes": ["With 2% less and more volume (steps of 0.02 in ln V), and the shape and atoms relaxed, the pressure changes by +0.28 and −0.23 GPa, which is a bulk modulus of 12.7 GPa. Each 1% of volume changes a by 0.36%, b by 0.31% and c by 0.33%, and the angles too.", "The r²SCAN+rVV10 gap changes by +2 meV when squeezed and by 0 meV when stretched, so dE/d ln V is −0.07 eV and dE/dP is 5.3 meV per GPa. The two sides differ, so that slope is rough.", "The least direct gap changes by +5 meV when squeezed and by −3 meV when stretched, so its dE/d ln V is −0.19 eV and its dE/dP is 14.8 meV per GPa.", "A slope of under 1 eV in the volume is within the method's error, so even its sign is unsure.", "The remaining notes are on the crystal's structure and ground state.", "Its volume ends 7% smaller than in the measured structure from which it began. The calculation leaves out thermal and zero-point expansion."]}, "run_times": {"this_property": ["r²SCAN+rVV10 relaxation in a fixed cell, 7 runs (21 atoms, 144 k-points): from 12 s (1 step) to 37 s (5 steps) on 16 vCPUs (Intel Xeon), summing to 2.8 min.", "r²SCAN+rVV10 single point with band energies, 3 runs (21 atoms, 36 k-points): from 9 s (bands at 42 k-points) to 10 s (bands at 58 k-points) on 16 vCPUs (Intel Xeon), summing to 29 s.", "Together these used 52 vCPU-minutes."]}}